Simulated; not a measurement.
{"formula": "Zn2SnO4", "space_group": "P4_122", "property": "point defect", "of": {"defect": "interstitial O"}, "method": {"name": "r²SCAN supercell at one k-point, searched from several starting structures in PBEsol, corrected for its size, and set against HSE06's band edges, with the energies of the states that are stable or nearly so from a larger supercell of 280 atoms", "program": "VASP 6.6.1, with our DFT code for the band edges and the permittivity, and pydefect 0.10.1 for the correction", "known_error": "This sort of defect wasn't checked systematically, but donors' levels deeper than 0.1 eV were 0.4 eV from measured ones on average, and anion vacancies' 0.6 eV; formation energies were 0.5 eV off for Schottky and Frenkel pairs, nearly all in halides, and a like calculation of neutral oxygen vacancies was 0.8 eV off; those tests had no larger supercell."}, "notes": ["O₂ is taken as no richer than at 1000 K and 1 bar, and all else is at 0 K.", "The remaining notes are on the crystal's structure and ground state.", "The gap of an oxide of Zn, Cd, In or tetravalent Sn in r²SCAN is often half the real one."], "caution": "Some of these results are doubtful; see the notes after them.", "values": {"host_band_gap_eV": 3.26, "stable_charges": [1, 0, -2], "further_charges_may_be_stable": true, "transition_levels": [{"charges": "+1/0", "above_valence_band_eV": 1.09, "below_conduction_band_eV": 2.17}, {"charges": "0/-2", "above_valence_band_eV": 3.01, "below_conduction_band_eV": 0.25}], "formation_energy_with_fermi_level_at_valence_band_top_eV": {"+1": 2.13, "0": 3.22, "-1": 6.25, "-2": 9.23}, "formation_energy_with_fermi_level_in_mid_gap_eV": 3.22, "growth_for_these_energies": {"favours_the_defect": "most", "chemical_potentials_from_elements_at_0_K_eV": {"O": -1.1}, "in_equilibrium_with": ["the phases into which the crystal would decompose, in its place", "O₂ gas at 1000 K and 1 bar"]}, "opposite_growth": {"chemical_potentials_from_elements_at_0_K_eV": {"O": -2.8}, "in_equilibrium_with": ["the phases into which the crystal would decompose, in its place", "elemental Sn", "solid ZnO from the Materials Project"], "adds_to_formation_energy_eV": 1.7}, "unpaired_electrons": {"+1": 1, "0": 0, "-2": 0}, "capture_of_a_carrier": {"charge_before": 1, "captures": "electron", "zero_phonon_line_eV": 2.17, "relaxation_energy_eV": 0.64, "mean_phonon_energy_meV": 76, "huang_rhys_factor": 8.4, "classical_barrier_to_nonradiative_capture_eV": 0.92, "emission_peak_if_radiative_eV": 1.53, "emission_width_at_300_K_eV": 0.55}}, "structure": {"cell": {"a": 6.133, "c": 8.615}, "sites": [["Zn", "4a", 0, 0.2249, 0], ["Zn", "4c", 0.2538, 0.2538, 0.375], ["Sn", "4b", 0.5, 0.234, 0], ["O", "8d", 0.0102, 0.2554, 0.7561], ["O", "8d", 0.2574, 0.4776, 0.9901]], "relaxed_in": "r²SCAN", "starting_structure": "a calculated one from the Alexandria database"}, "ground_state": {"method": "r²SCAN", "program": "our DFT code", "energy_above_hull_meV_per_atom": 8, "magnetic_order": "none"}, "notes_on_the_results": {"notes": ["Charges from +2 to −2 were calculated, in a supercell of 112 atoms whose images lie 12.2 Å apart. There, at one mean-value k-point, away from Γ, VASP relaxed 36 defect structures with PBEsol, and then, with r²SCAN, the best at each charge that the defect held. A relaxation stops, often at its first step in the second functional, once it is predicted to gain under 4 meV more in the first or 8 meV in the second, and that gain is counted. One that runs out of steps may have up to 50 meV left. The size correction (after Kumagai and Oba) uses a static permittivity of 11.0.", "Aligned by the mean electrostatic potential, HSE06's valence-band top lies 0.96 eV below r²SCAN's, and its conduction-band bottom 0.29 eV above r²SCAN's, whose gap is 2.01 eV with the supercell's settings. These values leave out spin–orbit coupling, which hardly changes the ground state's gap. Unless it is said below, a deep level stays put while those edges move, so its depth changes by that edge's shift.", "With r²SCAN, VASP also relaxed the states that are stable or nearly so in a larger supercell, of 280 atoms whose images lie 16.2 Å apart, and corrected them likewise. That changed their energies by −0.03 eV at +1, −0.03 eV at 0, −0.07 eV at −1 and −0.24 eV at −2. The results include those changes, while the structures, the relaxation that follows a capture and any other state's energy are the first cell's. Counting from the valence-band top, the first cell alone gave (+1/0) at 1.10 eV; (0/−1) at 3.06 eV; (−1/−2) at 3.16 eV.", "The level (0/−2) takes more than one electron at once, but there the charge −1 lies 0.02 eV higher, so near that a negative U isn't shown.", "At a charge of −2, it has 3 Zn at 1.97 to 2.11 Å, 1 Sn at 2.10 Å and 1 O at 2.37 Å, and one O atom has moved 1.2 Å away from it. At a charge of 0, it has 1 O at 1.48 Å, and one O atom has moved 0.8 Å away from it. At a charge of +1, with one unpaired electron and 50% of the atoms' spin on two O, it has 1 O at 1.40 Å, and one O atom has moved 0.7 Å away from it.", "These energies put the crystal 8 meV per atom above its competing phases of other formulas, which is within the functional's error, so it is taken as level with them, which narrows the chemical potentials' range or fixes them. From its element at 0 K, whatever else that would form, it costs 1.10 eV less.", "At a charge of +1 the defect can capture an electron from the conduction-band bottom, which frees 2.17 eV. The atoms then move, by 2.0 amu^½ Å in mass-weighted distance, and give 0.64 eV to phonons, so the emission peaks at 1.53 eV. Of that relaxation, 0.27 eV is the correction for the cell's size, mostly for the ions' polarisation beyond it. The motion and its forces are only those within the cell. By the forces that set off that motion, the phonons' mean energy is 76 meV, and so the Huang–Rhys factor is 8.4. That makes the band 0.52 eV wide at half its height in the cold, and 0.55 eV at 300 K. The two states' parabolas cross 0.92 eV up, which is the classical barrier to capture without light. Any error in HSE06's gap passes into these energies. Stiff modes rule the phonons' mean energy, so the Huang–Rhys factor is a lower bound. In our tests in GaN, this method's emission peaks were 0.15 to 0.9 eV too low.", "That near the conduction-band bottom, and at so high a charge, (0/−2) may not lie in the gap at all, given the error of the correction for the cell's size.", "The level (0/−2) lies inside r²SCAN's own conduction band, and would leave the gap if it moved with that edge to HSE06's. Each charge's spin was chosen in PBEsol, at a k-point that splits degenerate levels, so a higher one may be the true one. Only its likeliest places were calculated, so a lower one may have been missed. Only the nearest neighbours are listed, so longer bonds may be left out. HSE06 often makes so wide a gap too narrow, by a few tenths of an eV or, in the widest, by over 2 eV, so levels may lie further from one edge or both than is given, and one just inside the true gap may be missed. The edges' error also passes into the formation energies of charged states, and of those with a shallow or localised carrier."]}, "run_times": {"this_property": ["Our DFT code, HSE06 single point with band energies (28 atoms, 32 k-points, bands at 2 k-points): 2.3 min on 16 vCPUs (AMD EPYC).", "Our DFT code, r²SCAN single point with band energies (28 atoms, 64 k-points, bands at 4 k-points): 20 s on 4 vCPUs (AMD EPYC).", "Our DFT code, r²SCAN DFPT Γ-point phonons, permittivity and Born charges with their ground state (28 atoms, 54 k-points, further k-points of its own for the field's response): 2.7 min on 16 vCPUs (AMD EPYC).", "pydefect, finite-size charge corrections, 33 runs: 2 to 3 s each on 4 vCPUs, summing to 84 s.", "Its runs, timed or not, include those on the perfect crystal, and any on an element, but not those behind its hull of competing phases."]}}